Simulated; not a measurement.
{"formula": "CoNi3Al4", "space_group": "P4/mmm", "property": "magnetic moments under pressure", "method": {"name": "r²SCAN, from cells of slightly less and more volume with the shape and atoms relaxed, at 0 K", "program": "dft", "known_error": "In our tests of r²SCAN on three strongly magnetic metals, the net moment's fall with pressure was within 12% of the measured one in two of them, but three times too small in YFe₂, and in 29 crystals whose d ln m/d ln V was 1 or more, another meta-GGA found no magnetic order in half, and typically differed by a factor of two in the rest."}, "notes": ["The remaining notes are on the crystal's structure and ground state.", "r²SCAN puts the magnetic metals Cr, Fe and Co too low in energy beside many of their compounds, so one that has been made can seem unstable, most of all where that element is among its competing phases.", "r²SCAN can give a metal moments that are too large, or that the real one lacks, and can choose the wrong order."], "values": {"log_moment_slope_with_log_volume": 3.39, "hydrostatic_bulk_modulus_GPa": 176}, "structure": {"cell": {"a": 2.86, "c": 11.409}, "sites": [["Co", "1a", 0, 0, 0], ["Ni", "1b", 0, 0, 0.5], ["Ni", "2g", 0, 0, 0.2482], ["Al", "2h", 0.5, 0.5, 0.1216], ["Al", "2h", 0.5, 0.5, 0.3744]], "relaxed_in": "r²SCAN", "starting_structure": "a calculated one from the Alexandria database"}, "ground_state": {"method": "r²SCAN", "program": "dft", "energy_above_hull_meV_per_atom": 6, "magnetic_order": "antiferromagnetic"}, "notes_on_the_results": {"notes": ["With 2% less and more volume (steps of 0.02 in ln V), and the shape and atoms relaxed, in the same magnetic order, the pressure changes by +3.66 and −3.36 GPa, which is a bulk modulus of 176 GPa. Each 1% of volume changes a by 0.36% and c by 0.28%.", "The integral of the spin density's size, which is 0.14 μB per atom, changes by −7.02% when squeezed and by +6.54% when stretched, so d ln m/d ln V is 3.39."]}, "run_times": {"this_property": ["r²SCAN relaxation in a fixed cell, 5 runs (16 atoms, 576 k-points, spin-polarised): from 16 s (2 steps) to 42 s (4 steps) on 16 vCPUs (AMD EPYC), summing to 2.6 min."]}}